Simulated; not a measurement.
{"material": "amorphous Zr₀.₈Ta₀.₂O₂.₁ on monolayer WS₂", "family": "amorphous insulators on monolayer channels", "design": {"channel": "WS2", "host": "Zr", "guest": "Ta", "share": 0.2, "nitrogen": 0}, "what": "one periodic stack of amorphous Zr₀.₈Ta₀.₂O₂.₁ and monolayer WS₂, with two interfaces", "formula": "Ta8W12Zr32H8O88S24", "method": "A stack is periodic, with one perfect trigonal prismatic sheet of 12 formula units between the two faces of a film of the insulator. The film was melted and quenched alone by the learned potential PET-MAD, with every mass set to 25 u, and four hydrogens on each face, which extra anions balance (two H₂O in an oxide). Restraints kept it within 21 Å, the anions apart, and each hydrogen on an anion near its face. That potential, with D3's dispersion, laid the sheet on the film and set the stack's height. Then r²SCAN+rVV10 relaxed its atoms for up to about eight steps at Γ, and r²SCAN at one other k-point lined up the sheet and the film's middle by the potentials at their atoms. The insulator's edges are medians over 6 cells of the glass alone, which PET-MAD quenched and r²SCAN relaxed. They are from PBE0 with 1/ε∞ of exact exchange, in one snapshot of PET-MAD's zero-point and 300 K vibrations. The sheet is cut from the 2H crystal, as r²SCAN+rVV10 relaxes that. Its edges are the free sheet's in HSE06, each moved as spin–orbit coupling moves r²SCAN's. The code is our DFT code, but for the crystal, the spin–orbit shifts and the glass's ε∞, which are VASP's.", "check_against_measurements": {"summary": "This method failed its check, against 20 barriers for holes by photoemission on MoS₂ and WS₂ of one or more layers. A change of insulator was 1.31 eV off (root mean square), where 0.5 was allowed and predicting no change gives 1.28. The values were 1.0 eV off, and the worst, one each of TiO₂ and ZnO, 2.5 eV. Three changes of channel on silica were 0.95 eV off, against 0.57. Six conduction edges by internal photoemission were from 0.4 eV too low to 1.4 eV too high. These figures are from before hydrogen was tethered to the anions in the melt. The channel's gap, which the barrier for electrons subtracts, is unchecked, as are the density, the permittivity and the bonds.", "properties": {}}, "caveats": ["The barriers rest on the dipoles of the film's faces, which the potential and the assumed amount of hydrogen set, and the standard errors leave that out. The potential feels no long-range field, and nothing keeps a film unpolarised. So a stack's barriers are for the film's middle, between faces whose own can differ by 2 eV. An insulator that is grown on a sheet may meet it quite differently, and its screening of the sheet's gap isn't included.", "A stack has a gap if r²SCAN gives it over 0.3 eV at its one k-point. The others are averaged in, and the mean is unsound if they are the majority.", "By our own rule, a cell is partly crystallised if its cations' strongest Bragg peak is over half a perfect crystal's. Glassy ones have 0.15 to 0.4 of it, and some lie between.", "The hybrid's gaps of these glasses can miss those of real films by about 2 eV either way. Silica's is 9.9 eV against a measured 8.9 (Afanas'ev and Stesmans, 2000).", "The quick quench leaves defects in some films, such as molecules of water, or silicon with under four anions."], "against_photoemission": "This very pair wasn't compared. In the check's ZrO₂ on monolayer WS₂, the barrier for holes is 0.57 eV below one group's measured value. This design may miss by another amount.", "this_stack": {"electron_barrier_ev": 1.593, "hole_barrier_ev": 1.866, "r2scan_gap_at_one_k_point_ev": 2.472}, "mean_of_all_stacks": {"electron_barrier_ev": 1.223, "hole_barrier_ev": 2.236, "percent_with_a_gap": 100.0}, "partly_crystallised": false, "strongest_bragg_peak_of_the_cations": 0.209, "closest_pair_across_without_hydrogen": {"atoms": "S–O", "angstrom": 2.79}, "hydrogens_on_no_anion": 0, "oxygens_with_two_or_more_hydrogens": 0, "quench_ps": 13.8, "structure_from_learned_potential": {"lattice_angstrom": [[10.97, 0.0, 0.0], [-5.485, 9.5, 0.0], [0.0, 0.0, 25.965]], "sites_fractional": [["W", 0.1582, 0.6528, 0.0563], ["S", 0.8267, 0.3211, 0.9964], ["S", 0.8269, 0.3212, 0.1167], ["W", 0.3264, 0.9886, 0.0566], ["S", 0.993, 0.6543, 0.996], ["S", 0.9933, 0.6557, 0.1165], ["W", 0.16, 0.1549, 0.0564], ["S", 0.8265, 0.8214, 0.9959], ["S", 0.8274, 0.8227, 0.1162], ["W", 0.3274, 0.4884, 0.0569], ["S", 0.9942, 0.1554, 0.9961], ["S", 0.9933, 0.1546, 0.1163], ["W", 0.4941, 0.8212, 0.0565], ["S", 0.1613, 0.4878, 0.9963], ["S", 0.1605, 0.4883, 0.1169], ["W", 0.4944, 0.3219, 0.057], ["S", 0.1604, 0.9885, 0.9961], ["S", 0.1592, 0.9878, 0.1162], ["W", 0.6606, 0.6548, 0.0565], ["S", 0.3282, 0.3219, 0.9973], ["S", 0.3266, 0.3213, 0.117], ["W", 0.827, 0.9883, 0.056], ["S", 0.4936, 0.6541, 0.9967], ["S", 0.4944, 0.6557, 0.1167], ["W", 0.6604, 0.1543, 0.0566], ["S", 0.3258, 0.8213, 0.9973], ["S", 0.3251, 0.8199, 0.1156], ["W", 0.827, 0.4882, 0.0566], ["S", 0.4937, 0.1547, 0.9967], ["S", 0.4933, 0.1542, 0.1167], ["W", 0.9929, 0.821, 0.056], ["S", 0.6602, 0.4879, 0.9965], ["S", 0.6609, 0.4889, 0.1171], ["W", 0.994, 0.3216, 0.0565], ["S", 0.6595, 0.9878, 0.996], ["S", 0.6612, 0.9881, 0.1162], ["Zr", 0.7772, 0.041, 0.303], ["O", 0.6625, 0.5585, 0.7449], ["O", 0.1978, 0.5469, 0.3231], ["Zr", 0.653, 0.1585, 0.5166], ["O", 0.6201, 0.838, 0.3095], ["O", 0.9703, 0.6161, 0.5756], ["O", 0.2056, 0.2874, 0.7673], ["O", 0.4715, 0.4931, 0.4605], ["Zr", 0.7618, 0.0367, 0.7987], ["Zr", 0.5444, 0.3462, 0.4533], ["O", 0.136, 0.3662, 0.5196], ["Zr", 0.4965, 0.0206, 0.7693], ["O", 0.5697, 0.1743, 0.4428], ["O", 0.5561, 0.9473, 0.6266], ["O", 0.0951, 0.9704, 0.3414], ["Zr", 0.0971, 0.0986, 0.4066], ["O", 0.3041, 0.8339, 0.7945], ["Zr", 0.1326, 0.3532, 0.8277], ["O", 0.6837, 0.0686, 0.7332], ["O", 0.2245, 0.311, 0.8829], ["O", 0.8206, 0.8058, 0.6384], ["Ta", 0.9417, 0.4727, 0.7292], ["Zr", 0.5867, 0.6857, 0.7654], ["Zr", 0.6088, 0.3724, 0.7116], ["O", 0.675, 0.1463, 0.2988], ["O", 0.9739, 0.1068, 0.3376], ["O", 0.0601, 0.4115, 0.7602], ["Zr", 0.159, 0.8137, 0.7199], ["O", 0.4202, 0.5137, 0.3356], ["Zr", 0.8558, 0.5849, 0.5039], ["Zr", 0.1248, 0.3252, 0.6964], ["Zr", 0.7421, 0.1689, 0.6551], ["Zr", 0.4087, 0.7007, 0.3078], ["O", 0.7009, 0.6624, 0.8354], ["O", 0.3976, 0.3132, 0.6927], ["O", 0.6962, 0.8492, 0.5588], ["O", 0.9403, 0.1827, 0.8294], ["O", 0.7022, 0.0249, 0.38], ["O", 0.3273, 0.8414, 0.3017], ["Zr", 0.4251, 0.3268, 0.317], ["O", 0.3642, 0.2205, 0.4984], ["O", 0.3701, 0.8846, 0.6984], ["Ta", 0.0598, 0.5384, 0.3664], ["O", 0.5671, 0.943, 0.484], ["O", 0.1767, 0.5548, 0.8509], ["O", 0.2136, 0.292, 0.6249], ["O", 0.7536, 0.5364, 0.434], ["O", 0.1908, 0.5462, 0.4264], ["O", 0.5596, 0.1825, 0.665], ["O", 0.819, 0.0341, 0.6521], ["O", 0.2538, 0.8131, 0.4942], ["O", 0.7518, 0.2134, 0.5826], ["O", 0.8929, 0.9731, 0.4312], ["Ta", 0.4153, 0.449, 0.6361], ["Zr", 0.3914, 0.0119, 0.6246], ["Ta", 0.0764, 0.0641, 0.2801], ["Zr", 0.9034, 0.7754, 0.7991], ["O", 0.3881, 0.5741, 0.7966], ["O", 0.1815, 0.9846, 0.2453], ["O", 0.9439, 0.3251, 0.6767], ["O", 0.214, 0.0335, 0.5827], ["O", 0.6067, 0.4889, 0.6442], ["O", 0.3764, 0.6632, 0.5126], ["Zr", 0.3784, 0.0205, 0.2547], ["O", 0.4129, 0.4239, 0.5626], ["O", 0.9717, 0.8062, 0.505], ["O", 0.45, 0.0621, 0.5485], ["O", 0.2423, 0.0177, 0.6792], ["O", 0.1017, 0.0883, 0.4895], ["Zr", 0.5784, 0.1169, 0.3702], ["Zr", 0.8855, 0.9262, 0.509], ["Zr", 0.0417, 0.9834, 0.6381], ["O", 0.3234, 0.2782, 0.3874], ["O", 0.8035, 0.8747, 0.7718], ["O", 0.8185, 0.4734, 0.6723], ["Zr", 0.3382, 0.6971, 0.6581], ["Ta", 0.0082, 0.3512, 0.4644], ["Zr", 0.8311, 0.6266, 0.6246], ["O", 0.4099, 0.9231, 0.3998], ["O", 0.479, 0.9573, 0.2088], ["O", 0.464, 0.7136, 0.4032], ["O", 0.4312, 0.771, 0.8954], ["O", 0.0195, 0.7854, 0.6625], ["O", 0.2039, 0.5413, 0.6076], ["Ta", 0.3488, 0.7066, 0.8297], ["O", 0.9104, 0.0269, 0.2453], ["O", 0.9739, 0.6496, 0.7625], ["O", 0.4069, 0.6591, 0.2341], ["O", 0.3226, 0.5075, 0.6886], ["O", 0.1188, 0.292, 0.4217], ["O", 0.0717, 0.1168, 0.697], ["O", 0.5536, 0.8376, 0.8023], ["O", 0.5909, 0.3429, 0.3682], ["O", 0.0967, 0.7137, 0.3918], ["O", 0.2175, 0.0023, 0.4275], ["Ta", 0.6717, 0.8589, 0.6324], ["O", 0.924, 0.3693, 0.3989], ["O", 0.3973, 0.099, 0.3301], ["O", 0.9702, 0.8302, 0.8696], ["O", 0.4455, 0.174, 0.7642], ["O", 0.1452, 0.6276, 0.6976], ["O", 0.9982, 0.5092, 0.4953], ["Zr", 0.2318, 0.9025, 0.3646], ["Zr", 0.2052, 0.2433, 0.5467], ["O", 0.2774, 0.8001, 0.6026], ["O", 0.6874, 0.7581, 0.4715], ["Zr", 0.2512, 0.1412, 0.7418], ["O", 0.5629, 0.7612, 0.6964], ["O", 0.8464, 0.1921, 0.4855], ["Zr", 0.549, 0.6357, 0.5299], ["O", 0.9172, 0.54, 0.3239], ["O", 0.6206, 0.0819, 0.8285], ["Zr", 0.2536, 0.0055, 0.5062], ["O", 0.77, 0.7338, 0.3589], ["O", 0.2294, 0.2444, 0.281], ["O", 0.7242, 0.6089, 0.5538], ["O", 0.6259, 0.4993, 0.2881], ["O", 0.7655, 0.354, 0.7568], ["O", 0.9923, 0.0536, 0.5741], ["O", 0.1083, 0.9365, 0.7701], ["O", 0.4696, 0.2407, 0.2452], ["Zr", 0.7586, 0.5498, 0.3548], ["Zr", 0.3272, 0.4705, 0.4071], ["Zr", 0.1644, 0.6298, 0.5527], ["O", 0.6806, 0.3636, 0.5106], ["Zr", 0.6963, 0.8331, 0.3997], ["O", 0.4914, 0.6528, 0.6104], ["Ta", 0.4043, 0.8016, 0.4595], ["H", 0.5612, 0.3042, 0.2312], ["H", 0.6208, 0.5789, 0.275], ["H", 0.4668, 0.8639, 0.2067], ["H", 0.3271, 0.5852, 0.2164], ["H", 0.2796, 0.3115, 0.9116], ["H", 0.3719, 0.7393, 0.9256], ["H", 0.6978, 0.6946, 0.8696], ["H", 0.0634, 0.899, 0.8802]]}, "structure_after_r2scan": {"lattice_angstrom": [[10.97, 0.0, 0.0], [-5.485, 9.5, 0.0], [0.0, 0.0, 25.965]], "sites_fractional": [["W", 0.1161, 0.5754, 0.0602], ["S", 0.7832, 0.2426, 0.9996], ["S", 0.7837, 0.2428, 0.1207], ["W", 0.2838, 0.9104, 0.0603], ["S", 0.9503, 0.576, 0.9994], ["S", 0.9501, 0.5763, 0.1205], ["W", 0.1171, 0.0765, 0.0595], ["S", 0.7843, 0.7431, 0.9992], ["S", 0.7841, 0.7432, 0.1203], ["W", 0.2837, 0.4101, 0.0596], ["S", 0.9505, 0.0766, 0.9991], ["S", 0.9511, 0.0765, 0.1199], ["W", 0.451, 0.7431, 0.0606], ["S", 0.1163, 0.4096, 0.9993], ["S", 0.1172, 0.4093, 0.1204], ["W", 0.4508, 0.244, 0.0594], ["S", 0.1176, 0.9095, 0.9995], ["S", 0.1165, 0.91, 0.1204], ["W", 0.6175, 0.5767, 0.0598], ["S", 0.2841, 0.2435, 0.9992], ["S", 0.2837, 0.2432, 0.12], ["W", 0.7844, 0.9097, 0.0597], ["S", 0.451, 0.5774, 0.9994], ["S", 0.4506, 0.5755, 0.1202], ["W", 0.6169, 0.0763, 0.0603], ["S", 0.2827, 0.7424, 0.0007], ["S", 0.2829, 0.7427, 0.1207], ["W", 0.7839, 0.4097, 0.06], ["S", 0.4506, 0.0761, 0.9995], ["S", 0.45, 0.0791, 0.12], ["W", 0.9506, 0.7428, 0.0598], ["S", 0.618, 0.4105, 0.9992], ["S", 0.617, 0.4098, 0.1203], ["W", 0.9503, 0.2429, 0.0598], ["S", 0.6172, 0.9099, 0.9999], ["S", 0.6193, 0.9101, 0.1203], ["Zr", 0.7852, 0.0567, 0.2988], ["O", 0.654, 0.5718, 0.7407], ["O", 0.2087, 0.5709, 0.3167], ["Zr", 0.6638, 0.182, 0.5155], ["O", 0.6405, 0.855, 0.3102], ["O", 0.9791, 0.6343, 0.5742], ["O", 0.219, 0.3139, 0.7656], ["O", 0.4883, 0.5179, 0.4613], ["Zr", 0.7763, 0.065, 0.798], ["Zr", 0.5516, 0.3656, 0.4503], ["O", 0.1506, 0.3876, 0.5157], ["Zr", 0.5079, 0.0395, 0.7686], ["O", 0.5728, 0.1916, 0.4425], ["O", 0.5669, 0.9679, 0.6255], ["O", 0.1, 0.9882, 0.3424], ["Zr", 0.1059, 0.1186, 0.4061], ["O", 0.3097, 0.8557, 0.7931], ["Zr", 0.1485, 0.3839, 0.826], ["O", 0.6975, 0.095, 0.7323], ["O", 0.2336, 0.3382, 0.8829], ["O", 0.8322, 0.8275, 0.636], ["Ta", 0.9501, 0.4959, 0.7291], ["Zr", 0.5996, 0.7099, 0.7662], ["Zr", 0.6165, 0.3901, 0.7097], ["O", 0.6465, 0.1312, 0.2911], ["O", 0.9787, 0.1218, 0.3361], ["O", 0.0723, 0.4375, 0.7593], ["Zr", 0.1699, 0.837, 0.7188], ["O", 0.4273, 0.5318, 0.337], ["Zr", 0.864, 0.6018, 0.5021], ["Zr", 0.1354, 0.3485, 0.6951], ["Zr", 0.7541, 0.1894, 0.6533], ["Zr", 0.4233, 0.721, 0.3095], ["O", 0.7172, 0.6843, 0.8329], ["O", 0.4051, 0.3322, 0.6903], ["O", 0.7064, 0.8697, 0.5579], ["O", 0.9555, 0.213, 0.8271], ["O", 0.7168, 0.0527, 0.3762], ["O", 0.3515, 0.8667, 0.3046], ["Zr", 0.4383, 0.3467, 0.3177], ["O", 0.375, 0.2427, 0.498], ["O", 0.3813, 0.9076, 0.6973], ["Ta", 0.074, 0.5598, 0.3621], ["O", 0.5804, 0.9659, 0.4828], ["O", 0.1863, 0.5824, 0.8499], ["O", 0.2233, 0.3161, 0.6234], ["O", 0.7627, 0.5538, 0.4323], ["O", 0.2039, 0.5697, 0.4222], ["O", 0.5714, 0.2044, 0.6625], ["O", 0.8302, 0.0548, 0.6516], ["O", 0.2661, 0.8347, 0.4932], ["O", 0.7669, 0.235, 0.5809], ["O", 0.9046, 0.9981, 0.431], ["Ta", 0.4261, 0.471, 0.6348], ["Zr", 0.4019, 0.0349, 0.6235], ["Ta", 0.0917, 0.0816, 0.28], ["Zr", 0.9257, 0.8063, 0.8018], ["O", 0.4025, 0.5989, 0.7996], ["O", 0.2105, 0.0116, 0.251], ["O", 0.9525, 0.3463, 0.6772], ["O", 0.2252, 0.0543, 0.5817], ["O", 0.6164, 0.506, 0.6412], ["O", 0.3879, 0.6832, 0.5097], ["Zr", 0.4163, 0.0476, 0.2554], ["O", 0.4233, 0.4462, 0.5615], ["O", 0.9812, 0.8246, 0.5031], ["O", 0.4618, 0.0836, 0.5475], ["O", 0.2515, 0.0385, 0.6783], ["O", 0.1132, 0.1081, 0.4887], ["Zr", 0.5864, 0.1359, 0.3698], ["Zr", 0.8966, 0.9452, 0.5084], ["Zr", 0.0523, 0.0047, 0.6369], ["O", 0.3515, 0.3056, 0.3914], ["O", 0.814, 0.8976, 0.7747], ["O", 0.8293, 0.4961, 0.672], ["Zr", 0.3483, 0.7197, 0.6571], ["Ta", 0.0199, 0.3744, 0.4617], ["Zr", 0.8405, 0.647, 0.6232], ["O", 0.419, 0.9457, 0.4004], ["O", 0.4636, 0.94, 0.2076], ["O", 0.4781, 0.7383, 0.4011], ["O", 0.44, 0.808, 0.8945], ["O", 0.0297, 0.8062, 0.6613], ["O", 0.2147, 0.5643, 0.606], ["Ta", 0.3589, 0.7336, 0.8295], ["O", 0.9241, 0.0419, 0.2446], ["O", 0.9828, 0.6745, 0.7622], ["O", 0.4329, 0.6802, 0.2361], ["O", 0.3327, 0.5303, 0.6872], ["O", 0.133, 0.3143, 0.4189], ["O", 0.0837, 0.1403, 0.6957], ["O", 0.5573, 0.8655, 0.7973], ["O", 0.6098, 0.3615, 0.3655], ["O", 0.1044, 0.7333, 0.387], ["O", 0.2268, 0.0217, 0.4262], ["Ta", 0.6814, 0.8793, 0.6318], ["O", 0.9386, 0.3906, 0.3957], ["O", 0.4073, 0.1222, 0.3316], ["O", 0.9936, 0.8428, 0.8721], ["O", 0.456, 0.1937, 0.762], ["O", 0.156, 0.6512, 0.6969], ["O", 0.012, 0.5327, 0.4925], ["Zr", 0.2429, 0.9253, 0.3619], ["Zr", 0.2171, 0.265, 0.5454], ["O", 0.2888, 0.8229, 0.6016], ["O", 0.6991, 0.782, 0.4699], ["Zr", 0.2634, 0.166, 0.7407], ["O", 0.5759, 0.7826, 0.6956], ["O", 0.8575, 0.2181, 0.483], ["Zr", 0.5619, 0.6584, 0.5289], ["O", 0.9262, 0.5533, 0.3202], ["O", 0.6353, 0.1086, 0.8275], ["Zr", 0.2661, 0.0279, 0.5047], ["O", 0.7874, 0.7558, 0.3604], ["O", 0.2401, 0.2646, 0.2846], ["O", 0.7358, 0.6314, 0.552], ["O", 0.6351, 0.5243, 0.289], ["O", 0.7749, 0.3808, 0.7576], ["O", 0.0032, 0.0751, 0.5731], ["O", 0.1195, 0.9617, 0.7694], ["O", 0.4863, 0.2655, 0.246], ["Zr", 0.7743, 0.5712, 0.3534], ["Zr", 0.3418, 0.492, 0.4089], ["Zr", 0.1746, 0.6542, 0.5516], ["O", 0.6907, 0.3847, 0.5091], ["Zr", 0.7119, 0.8586, 0.398], ["O", 0.5027, 0.6743, 0.6094], ["Ta", 0.4174, 0.8246, 0.4582], ["H", 0.5691, 0.3382, 0.2292], ["H", 0.6295, 0.6051, 0.2771], ["H", 0.4667, 0.853, 0.2084], ["H", 0.3552, 0.6044, 0.2182], ["H", 0.2872, 0.3232, 0.9085], ["H", 0.3844, 0.7693, 0.9255], ["H", 0.6885, 0.649, 0.8676], ["H", 0.0832, 0.8819, 0.889]]}, "definitions": "The barrier for holes is the channel's valence edge less the insulator's, and that for electrons is the insulator's conduction edge less the channel's. By our own rule, the glass's valence edge passes over one filled level for every 20 anions, which in oxides usually puts it 0.2 to 0.7 eV under the highest, and with nitrogen can put it further. Its conduction edge passes over up to as many empty levels that are spread over fewer than ten atoms.", "run_times": ["r²SCAN and HSE06 on the channel in our DFT code, 2 runs (3 to 12 atoms): 22 to 28 s each on 16 vCPUs (AMD EPYC, Intel Xeon).", "melt, quench and vibrations of the glass with PET-MAD, 6 runs (93 atoms): 1,764 to 1,951 s each on 4 vCPUs (AMD EPYC).", "r²SCAN relaxation of the glass in our DFT code, 6 runs (93 atoms): 109 to 373 s each on 16 vCPUs (AMD EPYC, Intel Xeon).", "levels of the glass in our DFT code, once with HSE06 and twice with dielectric-dependent PBE0, 6 runs (93 atoms): 173 to 375 s each on 16 vCPUs (AMD EPYC).", "melt and quench of the film with PET-MAD, 16 runs (136 atoms): 1,076 to 2,406 s each on 4 vCPUs (AMD EPYC, Intel Xeon).", "relaxation of the sheet on the film with PET-MAD and D3, 16 runs (172 atoms): 397 to 988 s each on 4 vCPUs (AMD EPYC).", "r²SCAN+rVV10 relaxation of the stack in our DFT code, 16 runs (172 atoms): 67 to 182 s each on 16 vCPUs (AMD EPYC, Intel Xeon)."]}